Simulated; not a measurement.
{"material": "amorphous Sc₀.₈B₀.₂O₁.₅ on GaN", "family": "amorphous insulators on GaN and silicon carbide", "design": {"channel": "GaN", "host": "Sc", "guest": "B", "share": 0.2, "nitrogen": 0}, "what": "one cell of amorphous Sc₀.₈B₀.₂O₁.₅", "formula": "Sc35B9O66", "method": "Quenched from the melt with the learned potential PET-MAD, which also gave the vibrations, and relaxed with its cell in r²SCAN (our DFT code). The gap with vibrations is from one snapshot, so its difference from the gap at rest is noisy. A gap is at Γ. It passes over one filled level for every 20 anions, and up to as many empty ones that are spread over fewer than ten atoms. The number of empty levels that are passed over is 1 in r²SCAN, 0 in HSE06, and in dielectric-dependent PBE0 0 at rest and 0 in the snapshot. So those four gaps may not all end on the same level. With no empty level passed over in each, and the same filled ones, the gaps would be 4.41, 5.71, 6.59 and 6.15 eV. Our DFT code is version 0.2.0, and VASP is version 6.6.1, in our patched build r10. PET-MAD gives forces in two ways, as the gradient of its energy and by a quicker direct prediction, which needn't agree with it. This cell was quenched with the gradient, and the glasses in the method's own check against measurements with the direct forces. The optical permittivity is from r²SCAN in VASP.", "check_against_measurements": {"summary": "Barriers for holes were compared with 18 photoemission values from three groups, mostly of simple oxides on GaN. A change of insulator within one group's values was 0.63 eV off, against 1.03 eV for predicting no change, but among the metal oxides alone it was hardly better than predicting no change. Barriers for electrons failed the same check (1.6 eV off, no better than no change), and oxynitrides, the interface's own dipole and the other properties are unchecked.", "properties": {"barrier for holes": {"bar": "missed, with an error in a change of 0.63 eV, where 0.5 was allowed and predicting no change gives 1.03", "least_change_taken_as_resolved": "0.65 eV"}}, "failed": {"barrier for electrons": "an error in a change of 1.63 eV, against a bar of 0.50 and 1.60 for predicting no change"}}, "known_limit": "Against 12 measured cases on GaN and SiC, ten of this method's conduction edges were within about 0.8 eV, as often high as low. MgO's was about 3 eV too low, and that of an oxide of Al and Ti 1.5 eV too high. So a change in the barrier for electrons between insulators was no better than predicting none.", "caveats": ["By our own rule, a cell is partly crystallised if its cations' strongest Bragg peak is over half a perfect crystal's. Glassy ones have 0.15 to 0.4 of it, and some lie between.", "The hybrid's gaps of these glasses can miss those of real films by about 2 eV either way. Silica's is 9.9 eV against a measured 8.9 (Afanas'ev and Stesmans, 2000), and MgO's barriers on GaN are 2.3 eV for holes and 0.1 for electrons, against a measured 1.2 and 2.8 (Supardan and colleagues, 2019)."], "quench_ps": 14.4, "partly_crystallised": false, "density_g_cm3": 3.406, "optical_permittivity_zz": 3.831, "gap_ev": {"r2scan": 4.431, "hse06": 5.709, "dielectric_dependent_pbe0": 6.595, "dielectric_dependent_pbe0_with_vibrations": 6.151}, "cations": {"B": {"anions_around": 3.222, "median_bond_angstrom": 1.389}, "Sc": {"anions_around": 6.0, "median_bond_angstrom": 2.119}}, "largest_force_left_ev_angstrom": 0.053, "structure_from_learned_potential": {"lattice_angstrom": [[11.032, 0.0, 0.0], [0.0, 11.032, 0.0], [0.0, 0.0, 11.032]], "sites_fractional": [["O", 0.9546, 0.5741, 0.775], ["B", 0.0404, 0.8038, 0.3255], ["O", 0.7203, 0.2098, 0.7595], ["O", 0.6928, 0.2081, 0.1134], ["Sc", 0.0789, 0.1809, 0.9572], ["O", 0.2397, 0.528, 0.0142], ["B", 0.9644, 0.6539, 0.6777], ["O", 0.8093, 0.9816, 0.6982], ["O", 0.6352, 0.6818, 0.7997], ["Sc", 0.4434, 0.5219, 0.1336], ["O", 0.1805, 0.6646, 0.7972], ["Sc", 0.6481, 0.3124, 0.615], ["O", 0.2594, 0.3797, 0.7332], ["Sc", 0.9326, 0.3923, 0.8001], ["O", 0.3637, 0.7787, 0.3543], ["O", 0.4167, 0.1133, 0.0951], ["O", 0.9658, 0.7756, 0.7099], ["Sc", 0.509, 0.237, 0.1798], ["B", 0.1811, 0.907, 0.0534], ["O", 0.6073, 0.839, 0.3068], ["O", 0.7692, 0.7498, 0.5935], ["B", 0.5438, 0.4211, 0.3925], ["Sc", 0.7622, 0.8109, 0.7749], ["O", 0.73, 0.468, 0.6832], ["Sc", 0.9021, 0.8958, 0.559], ["O", 0.5927, 0.8839, 0.6836], ["O", 0.2977, 0.9863, 0.3648], ["O", 0.7883, 0.5386, 0.0948], ["Sc", 0.172, 0.6185, 0.1561], ["Sc", 0.0222, 0.7118, 0.8894], ["O", 0.6984, 0.0099, 0.9275], ["O", 0.149, 0.7984, 0.0063], ["Sc", 0.6197, 0.0575, 0.7238], ["O", 0.5265, 0.1631, 0.5943], ["O", 0.2048, 0.5173, 0.5219], ["Sc", 0.9617, 0.0299, 0.1838], ["O", 0.761, 0.9471, 0.4502], ["Sc", 0.8963, 0.2892, 0.396], ["O", 0.4107, 0.3572, 0.0694], ["Sc", 0.9609, 0.4397, 0.0849], ["O", 0.8377, 0.3425, 0.2162], ["Sc", 0.4294, 0.9974, 0.9589], ["Sc", 0.4239, 0.121, 0.4472], ["O", 0.2403, 0.1895, 0.8763], ["O", 0.9351, 0.1832, 0.8455], ["O", 0.563, 0.6511, 0.2139], ["O", 0.5663, 0.9072, 0.0618], ["Sc", 0.6945, 0.0091, 0.2965], ["Sc", 0.1371, 0.0436, 0.4545], ["O", 0.179, 0.2561, 0.1115], ["O", 0.4151, 0.5904, 0.8273], ["O", 0.6279, 0.6555, 0.4249], ["O", 0.9988, 0.3179, 0.6535], ["Sc", 0.7668, 0.572, 0.5384], ["Sc", 0.7732, 0.1853, 0.9364], ["O", 0.9076, 0.1819, 0.0797], ["O", 0.4738, 0.0989, 0.8218], ["O", 0.0936, 0.6913, 0.321], ["O", 0.9617, 0.613, 0.562], ["O", 0.8016, 0.389, 0.9455], ["O", 0.0532, 0.3724, 0.9389], ["O", 0.5583, 0.1196, 0.3223], ["Sc", 0.6281, 0.8319, 0.5027], ["Sc", 0.2109, 0.3523, 0.2671], ["O", 0.3599, 0.6887, 0.1057], ["O", 0.0049, 0.0547, 0.5694], ["Sc", 0.3809, 0.2255, 0.7262], ["Sc", 0.4593, 0.8081, 0.1871], ["Sc", 0.0472, 0.5341, 0.4146], ["O", 0.3399, 0.2236, 0.303], ["O", 0.0012, 0.6227, 0.057], ["O", 0.0461, 0.8733, 0.428], ["O", 0.09, 0.0953, 0.2917], ["O", 0.5074, 0.3595, 0.7335], ["O", 0.6081, 0.4828, 0.9912], ["B", 0.7279, 0.4703, 0.0088], ["Sc", 0.2595, 0.0973, 0.1879], ["Sc", 0.2634, 0.3573, 0.9617], ["Sc", 0.5825, 0.5057, 0.8102], ["O", 0.8557, 0.7804, 0.9369], ["O", 0.105, 0.009, 0.0533], ["O", 0.2935, 0.9236, 0.1049], ["Sc", 0.4794, 0.7551, 0.7408], ["O", 0.4413, 0.4361, 0.4549], ["O", 0.8688, 0.4808, 0.4008], ["O", 0.7991, 0.2312, 0.5292], ["O", 0.301, 0.5183, 0.2654], ["O", 0.9807, 0.8452, 0.2225], ["Sc", 0.8588, 0.7352, 0.113], ["B", 0.6818, 0.9513, 0.037], ["B", 0.3711, 0.8906, 0.4068], ["Sc", 0.7334, 0.4978, 0.2729], ["O", 0.6556, 0.4137, 0.4469], ["O", 0.8332, 0.1383, 0.2775], ["O", 0.3868, 0.8429, 0.8682], ["O", 0.3965, 0.6686, 0.5977], ["O", 0.266, 0.1727, 0.5605], ["O", 0.7704, 0.6876, 0.2688], ["Sc", 0.2816, 0.5581, 0.697], ["B", 0.8108, 0.2201, 0.1712], ["O", 0.5529, 0.414, 0.2644], ["O", 0.0822, 0.3346, 0.4121], ["B", 0.6446, 0.71, 0.3018], ["Sc", 0.1625, 0.3283, 0.5838], ["Sc", 0.301, 0.6932, 0.9307], ["Sc", 0.8886, 0.1512, 0.6687], ["O", 0.4546, 0.9278, 0.4889], ["Sc", 0.3565, 0.5967, 0.4351], ["O", 0.7729, 0.9403, 0.125], ["O", 0.0717, 0.473, 0.2246]]}, "structure_after_r2scan": {"lattice_angstrom": [[11.008, 0.232, -0.097], [0.232, 10.909, 0.095], [-0.097, 0.095, 11.076]], "sites_fractional": [["O", 0.9551, 0.5727, 0.7739], ["B", 0.0517, 0.7997, 0.3305], ["O", 0.7217, 0.2137, 0.7595], ["O", 0.6903, 0.2066, 0.1155], ["Sc", 0.0689, 0.1776, 0.9701], ["O", 0.2394, 0.5282, 0.0129], ["B", 0.9687, 0.6531, 0.6773], ["O", 0.81, 0.9808, 0.6936], ["O", 0.6335, 0.6809, 0.7885], ["Sc", 0.4427, 0.5178, 0.1293], ["O", 0.1814, 0.6598, 0.796], ["Sc", 0.6547, 0.3144, 0.608], ["O", 0.2604, 0.3701, 0.751], ["Sc", 0.9171, 0.3943, 0.7968], ["O", 0.3683, 0.7781, 0.3478], ["O", 0.42, 0.0984, 0.1058], ["O", 0.9708, 0.775, 0.709], ["Sc", 0.5068, 0.2318, 0.1799], ["B", 0.1715, 0.9034, 0.0567], ["O", 0.603, 0.8448, 0.3022], ["O", 0.7735, 0.7495, 0.5951], ["B", 0.5442, 0.4221, 0.3873], ["Sc", 0.7606, 0.8083, 0.772], ["O", 0.7431, 0.4627, 0.6838], ["Sc", 0.9077, 0.8943, 0.5589], ["O", 0.5934, 0.8888, 0.6824], ["O", 0.2991, 0.9881, 0.3629], ["O", 0.7861, 0.5426, 0.0926], ["Sc", 0.1711, 0.6199, 0.153], ["Sc", 0.0223, 0.7056, 0.89], ["O", 0.7026, 0.0116, 0.9227], ["O", 0.1444, 0.7944, 0.0075], ["Sc", 0.6253, 0.0584, 0.7338], ["O", 0.5332, 0.1665, 0.5934], ["O", 0.206, 0.507, 0.5278], ["Sc", 0.9607, 0.0254, 0.1938], ["O", 0.7686, 0.9414, 0.4419], ["Sc", 0.8977, 0.2866, 0.3943], ["O", 0.4079, 0.3509, 0.0649], ["Sc", 0.9601, 0.4388, 0.0878], ["O", 0.8335, 0.3435, 0.2162], ["Sc", 0.3839, 0.0262, 0.9426], ["Sc", 0.4273, 0.1186, 0.448], ["O", 0.2405, 0.1552, 0.9104], ["O", 0.9321, 0.1785, 0.8517], ["O", 0.5677, 0.649, 0.2162], ["O", 0.5701, 0.8993, 0.0485], ["Sc", 0.6954, 0.0076, 0.2893], ["Sc", 0.1402, 0.0424, 0.4583], ["O", 0.1731, 0.2594, 0.1197], ["O", 0.4194, 0.5984, 0.8264], ["O", 0.6378, 0.6612, 0.4246], ["O", 0.9989, 0.3138, 0.663], ["Sc", 0.7728, 0.5728, 0.5382], ["Sc", 0.7712, 0.1863, 0.9398], ["O", 0.905, 0.1821, 0.0845], ["O", 0.478, 0.1175, 0.8249], ["O", 0.1133, 0.6874, 0.332], ["O", 0.9664, 0.6126, 0.5621], ["O", 0.7905, 0.3925, 0.9434], ["O", 0.0468, 0.37, 0.9405], ["O", 0.5626, 0.121, 0.3293], ["Sc", 0.634, 0.8366, 0.5004], ["Sc", 0.2105, 0.3529, 0.2728], ["O", 0.3638, 0.6888, 0.0993], ["O", 0.0117, 0.0501, 0.5754], ["Sc", 0.3991, 0.2384, 0.7106], ["Sc", 0.4623, 0.8126, 0.1731], ["Sc", 0.0463, 0.5311, 0.4157], ["O", 0.3424, 0.2213, 0.3035], ["O", 0.9998, 0.6206, 0.0572], ["O", 0.0536, 0.8733, 0.4292], ["O", 0.0872, 0.0985, 0.2971], ["O", 0.5089, 0.3801, 0.7124], ["O", 0.6005, 0.4895, 0.9957], ["B", 0.7219, 0.4754, 0.0114], ["Sc", 0.2595, 0.0961, 0.1925], ["Sc", 0.2546, 0.3546, 0.9618], ["Sc", 0.589, 0.5084, 0.8089], ["O", 0.8538, 0.7774, 0.9326], ["O", 0.0887, 0.003, 0.0595], ["O", 0.2844, 0.9226, 0.1039], ["Sc", 0.4717, 0.765, 0.7327], ["O", 0.4434, 0.4431, 0.4495], ["O", 0.869, 0.4823, 0.3998], ["O", 0.8064, 0.2307, 0.5299], ["O", 0.2998, 0.5163, 0.2613], ["O", 0.9877, 0.8368, 0.226], ["Sc", 0.8567, 0.7392, 0.1114], ["B", 0.6802, 0.9481, 0.0294], ["B", 0.3742, 0.8876, 0.403], ["Sc", 0.728, 0.5041, 0.2714], ["O", 0.658, 0.416, 0.4418], ["O", 0.832, 0.1369, 0.2804], ["O", 0.3746, 0.8563, 0.8578], ["O", 0.3859, 0.6721, 0.5954], ["O", 0.2734, 0.1761, 0.5621], ["O", 0.7721, 0.6931, 0.2655], ["Sc", 0.2894, 0.5526, 0.7005], ["B", 0.8081, 0.2207, 0.1735], ["O", 0.5518, 0.4096, 0.2612], ["O", 0.0812, 0.332, 0.4192], ["B", 0.6461, 0.7151, 0.3002], ["Sc", 0.1591, 0.3268, 0.5928], ["Sc", 0.3024, 0.7013, 0.9258], ["Sc", 0.8931, 0.1469, 0.6743], ["O", 0.4544, 0.9218, 0.49], ["Sc", 0.3435, 0.6011, 0.4328], ["O", 0.7734, 0.9368, 0.121], ["O", 0.0682, 0.4757, 0.2285]]}, "run_times": ["r²SCAN and HSE06 on the channel's crystal in our DFT code (4 atoms): 11 s on 16 vCPUs (Intel Xeon).", "melt and quench of the insulator on the channel with PET-MAD, 10 runs (292 atoms): 1,120 to 2,130 s each on 16 vCPUs (AMD EPYC, Intel Xeon).", "r²SCAN relaxation of the stack in our DFT code, 10 runs (382 atoms): 392 to 1,082 s each on 16 vCPUs (AMD EPYC, Intel Xeon).", "melt, quench and vibrations of the glass with PET-MAD, on its energy's gradient, 6 runs (110 atoms): 3,380 to 3,686 s each on 4 vCPUs (AMD EPYC).", "r²SCAN relaxation of the glass in our DFT code, 6 runs (110 atoms): 105 to 406 s each on 16 vCPUs (AMD EPYC, Intel Xeon).", "levels of the glass in our DFT code, once with HSE06 and twice with dielectric-dependent PBE0, 6 runs (110 atoms): 232 to 527 s each on 16 vCPUs (AMD EPYC, Intel Xeon)."]}